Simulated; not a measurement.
{"formula": "ScNi2", "space_group": "Fd-3m", "property": "electric field gradients and quadrupole couplings", "method": {"name": "r²SCAN", "program": "our DFT code", "known_error": "In our tests on 74 crystals, 83 quadrupole couplings of various elements lay typically 10% from the measured ones, and within 25% four times in five, though small ones can be far off."}, "notes": ["The gradients are for atoms at rest. Vzz is the tensor's principal value of largest size. A coupling is the size of eQVzz/h, for the isotope's tabulated quadrupole moment Q (Stone, IAEA, INDC(NDS)-0833, 2021).", "The gradient at Ni is less sure than the known error says. In our repeats of gradients over 0.3 × 10²¹ V/m² that passed our other checks, our DFT code's and VASP's sizes differed by over a quarter at 17 of 48 sites of Ni and 12 of 44 of Ir, against 4% of all others."], "caution": "The crystal's structure or ground state is in some doubt; see the notes after the results.", "structure": {"origin_choice": 2, "cell": {"a": 6.848}, "sites": [["Sc", "8a", 0.125, 0.125, 0.125], ["Ni", "16d", 0.5, 0.5, 0.5]], "relaxed_in": "r²SCAN", "starting_structure": "a measured one from the Crystallography Open Database"}, "values": {"sites": {"Sc": {"Vzz_1e21_V_per_m2": 0.0}, "Ni": {"Vzz_1e21_V_per_m2": -4.06, "asymmetry": 0.0, "Vzz_axis": "along ⟨111⟩", "isotope": "61Ni", "quadrupole_coupling_size_MHz": 15.9, "highest_NQR_line_MHz": 7.96}}}, "ground_state": {"method": "r²SCAN", "program": "our DFT code", "energy_above_hull_meV_per_atom": 0, "magnetic_order": "none"}, "notes_on_the_results": {"notes": ["By Löwdin's projections, Ni's d orbitals hold 8.86 electrons, and dxy + dx²−y² − (dxz + dyz)/2 − dz² is +0.04, with z along the axis of Vzz. These counts move charge from anions to cations, so they compare only between sites with like neighbours, and to about 0.03 electron. A positive imbalance makes Vzz more positive, but uneven p orbitals, which aren't counted, often outweigh it.", "The remaining notes are on the crystal's structure and ground state.", "Learned potentials relaxed some other structures of this formula and put them higher, and DFT didn't calculate them, so one may still be lower."]}, "run_times": {"this_property": ["Our DFT code, r²SCAN single point with electric field gradients, 2 runs (6 atoms): 8 s (17×17×17 k-mesh) and 13 s (13×13×13 k-mesh) on 4 vCPUs (AMD EPYC).", "Our DFT code, r²SCAN single point (6 atoms, 10×10×10 k-mesh): 8 s on 4 vCPUs (Intel Xeon).", "Together these used 1.9 vCPU-minutes."]}}